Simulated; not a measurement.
{"formula": "Sn2GeSe3", "space_group": "P3m1", "property": "band gap", "method": {"name": "HSE06, without phonons or spin–orbit coupling, but for the values that name the coupling", "program": "dft", "known_error": "In our tests on 27 semiconductors to which it gave under 1 eV, HSE06 missed the measured gap by 0.2 eV on average."}, "notes": ["HSE06's band edges were sought on its k-mesh, at points where the ground state's bands lie at or near their edges, and where its own levels pointed to a narrower gap. So a place that symmetry doesn't fix is usually taken from those bands, and is only rough.", "The change that spin–orbit coupling makes to the gap is from HSE06 made self-consistent with it.", "In our tests on 16 gaps under 4 eV, HSE06 with the coupling was 0.2 eV narrower than measured on average, and it can be 1 eV narrower in an ionic crystal.", "Coordinates of k are in the reciprocal axes of the conventional cell.", "The remaining notes are on the crystal's structure and ground state.", "The ground state's two gaps alone don't show whether spin–orbit coupling has inverted the bands."], "caution": "Some of these results are doubtful; see the notes after them.", "structure": {"cell": {"a": 4.112, "c": 10.496}, "sites": [["Sn", "1a", 0, 0, 0], ["Sn", "1b", "1/3", "2/3", 0.3492], ["Ge", "1c", "2/3", "1/3", 0.674], ["Se", "1a", 0, 0, 0.5475], ["Se", "1b", "1/3", "2/3", 0.8512], ["Se", "1c", "2/3", "1/3", 0.1997]], "relaxed_in": "r²SCAN+rVV10", "starting_structure": "a calculated one from the Open Quantum Materials Database"}, "values": {"band_gap_eV": 0.32, "gap_type": "indirect, but nearly direct", "valence_top_at": "L", "conduction_bottom_at": "near k = (0.03, 0.48, 0.5)", "least_direct_gap_eV": 0.34, "least_direct_gap_at": "near k = (0.03, 0.49, 0.5)", "band_gap_with_spin_orbit_eV": 0.24, "gap_type_with_spin_orbit": "direct, or nearly so", "least_direct_gap_with_spin_orbit_eV": 0.24}, "ground_state": {"method": "r²SCAN+rVV10", "program": "dft", "energy_above_hull_meV_per_atom": 58, "band_gap_eV": 0.27, "band_gap_with_spin_orbit_eV": 0.17, "magnetic_order": "none"}, "notes_on_the_results": {"notes": ["At their nearest, the two edges' k-points lie 0.05 Å⁻¹ apart.", "In so narrow a gap the coupling may have inverted the bands, which this calculation doesn't check."]}, "run_times": {"this_property": ["HSE06 single point with band energies, 5 runs (6 atoms, 144 k-points): from 39 s (bands at 7 k-points) to 53 s (bands at 19 k-points) on 16 vCPUs (AMD EPYC), summing to 3.8 min.", "HSE06+SOC single point with band energies, 5 runs (6 atoms, 144 k-points): from 2.8 min (bands at 1 k-point) to 8.1 min (bands at 18 k-points) on 16 vCPUs (AMD EPYC), summing to 30 min.", "Together these used 9.1 vCPU-hours."]}}